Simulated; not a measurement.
{"property": "binding energies and charge levels of a defect pair", "host": "zinc-blende InP", "formula": "InP", "space_group": "F-43m", "defect": "Se on a site of P next to Se on a site of P", "symbol": "Se_P–Se_P", "method": "The defects' values and the gaps are calculated by DFT, and not measured. The main ones are the hybrid HSE06's, with r²SCAN's beside them where those were obtained. The program is the DFT code, a plane-wave PAW code, at 420 eV, with one mean-value k-point in each supercell. In every functional the cell is held at r²SCAN's lattice, and the host's sites and the distances between them are r²SCAN's. At each charge r²SCAN relaxed many starts in the small cell (sites, bonds made or broken, spins and random moves), and the best of those in the main cell. HSE06 then relaxed the best few at the charges that might be stable, with further starts where a carrier might settle on one atom. In the main cell the lowest states' energies add r²SCAN's change from that k-point to a 2×2×2 mesh. Charged cells have Kumagai and Oba's correction (Phys. Rev. B 89, 195205), by our own code, with the static permittivity. Band edges are the perfect crystal's in the same functional, a hybrid's from a coarse mesh plus r²SCAN's change to a fine one, and they aren't shifted to the measured gap. As a check of the size, r²SCAN's lowest structures were relaxed again in the large cell. There is no spin–orbit coupling, dispersion term or vibrational energy. Each run's spin is collinear and fixed. Open shells with no net spin were tried only on dangling bonds in a covalent crystal, or where some moments had turned over by themselves. Holes on separate anions were mostly tried only with parallel spins, so their net spin is undecided.", "known_error": "Against 60 measured levels of pairs, most of them in Si and none a deep one in an oxide, this method's HSE06 missed by 0.09 eV on average and by at most 0.42, so close levels or spins may be in the wrong order, and 14 of the 60 came out metastable or at or beyond a band's edge. Against 18 measured binding energies HSE06 missed by 0.21 eV on average and by at most 0.74, nearly always binding too strongly. Other functionals' values weren't checked against measurements. Levels in wide-gap oxides and nitrides are probably less sure, since they move with the share of exact exchange. The large cell moved about 95% of r²SCAN's levels and bindings by 0.09 eV or less, though it tends to move a layered host's further. Searching 61 defects again, with three times the random moves, found a lower state in HSE06 for 5 of them, by 0.2 to 0.5 eV, and at 7 of 183 stable charges.", "definitions": "The two parts are nearest neighbours of their kinds of site, and an interstitial lies beside its partner or on an atom beside it. A binding energy is the separate parts' energy less the pair's, so it's positive where they attract. At a fixed charge the parts share it in the cheapest way that their counted states allow, which may leave a hole (h⁺) or an electron (e⁻) to the crystal. At a given Fermi level each has its own stable charge, and electrons come and go at that level. A neutral defect is the lowest of its neutral state and its charged ones with their carriers given to the crystal, at the band's edge or self-trapped. Each charge has the lowest sites, shape and spin that were found for it, so a level may join states on unlike sites. Levels are thermodynamic. Stable charges, structures and unlabelled values are HSE06's. A level at or just beyond an edge is of a localised state, and may lie inside the real gap, above all where HSE06's is too narrow. Another functional's values are for the same charges, from its own valence band, and may lie outside its own gap. They're left out where no such state was obtained in it, or its lowest isn't counted. A state isn't counted if a carrier has over 30% of its weight spread on the far half of the atoms, so shallow, hydrogen-like levels are missing, and such a donor or acceptor shows as charged across the gap. Nor is one in which the host breaks down at an extreme charge, by joining its anions with more holes than the parts bring or by further atoms leaving their sites, though most that have a milder charge's shape do count, as do most pairs with v_O at +2. Such states weren't searched in full. A state's energy is its cell's less the perfect cell's, with its electrons exchanged at the valence band's top and no reservoir for its atoms. Its nearest atoms are in Å from its middle. An atom's moment is the spin in its share of the cell, which can be a neighbour's dangling bond's. A small v is a vacancy.", "notes_with_values_in_HSE06_unless_they_name_another_method": [], "band_gap_eV": {"HSE06": 1.35, "r2SCAN": 1.03}, "binding_energies": {"at_fixed_charge": [{"reaction": "Se_P(+1) + Se_P(+1) → Se_P–Se_P(+2)", "binding_eV": {"HSE06": -0.28, "r2SCAN": -0.28, "r2SCAN_in_the_large_cell": -0.28}}], "by_fermi_level_in_HSE06": [{"fermi_level": "the valence band's top", "reaction": "Se_P(+1) + Se_P(+1) → Se_P–Se_P(+2)", "binding_eV": {"HSE06": -0.28}}, {"fermi_level": "mid-gap", "reaction": "Se_P(+1) + Se_P(+1) → Se_P–Se_P(+2)", "binding_eV": {"HSE06": -0.28}}, {"fermi_level": "the conduction band's bottom", "reaction": "Se_P(+1) + Se_P(+1) → Se_P–Se_P(+2)", "binding_eV": {"HSE06": -0.28}}], "between_neutral_defects_in_HSE06": {"binding_eV": {"HSE06": -0.28}, "with_their_carriers_in_the_crystal": ["Se_P–Se_P(+2)", "Se_P(+1)"]}, "further_apart_in_r2SCAN": {"charge": 2, "about": "Some pairings beyond nearest neighbours, on the nearest pair's kinds of site, each relaxed once at its spin, with no search. A negative energy means that it's bound more strongly.", "pairings": [{"sites_apart_Å": 5.91, "energy_above_the_nearest_pair_eV": {"r2SCAN": -0.08}}]}}, "stable_charges_in_HSE06": [2], "charge_transition_levels": [], "parts_alone": {"Se_P": {"stable_charges_in_HSE06": [1], "charge_transition_levels": []}}, "states": [{"method": "HSE06, with r²SCAN's change to the finer mesh in its energy", "charge": 2, "stable_for_fermi_levels_eV": [0.0, 1.35], "net_spin_μB": 0, "structure": "One Se lies on a 4-fold site of P, with 4 In at 2.69 to 2.75 Å. One Se lies on a 4-fold site of P, with 4 In at 2.69 to 2.75 Å. Those two atoms are 4.19 Å apart.", "energy_eV": {"HSE06": -9431.323}, "of_which_Kumagai_Oba_correction_eV": 0.418, "nearest_atoms": ["Se -1.48 1.48 0.00", "Se 1.48 -1.48 0.00", "In 0.00 0.00 1.68", "In 0.10 3.08 -1.57", "In -3.08 -0.10 -1.57", "In -0.10 -3.07 -1.57", "In 3.08 0.11 -1.57", "In 3.07 -3.07 1.60", "In -3.07 3.07 1.59"]}, {"method": "HSE06, with r²SCAN's change to the finer mesh in its energy", "charge": 0, "stable_for_fermi_levels_eV": null, "net_spin_μB": 0, "structure": "One In lies between the sites, with 2 P at 2.58 Å, 1 Se at 2.61 Å and 1 In at 2.83 Å. One Se lies between the sites, with 3 In at 2.61 Å and 1 Se at 3.31 Å. One Se lies on a 4-fold site of P, with 3 In at 2.62 to 2.66 Å and 1 Se at 3.31 Å. A 4-fold site of P is empty, 2.05 Å from the In, 1.28 Å from the Se and 4.21 Å from the Se. A 4-fold site of In is empty, 1.21 Å from the In, 2.50 Å from the Se and 2.57 Å from the Se. The two empty sites are 2.56 Å apart.", "energy_eV": {"HSE06": -9427.918}, "of_which_Kumagai_Oba_correction_eV": 0}], "search": {"charges_tried": [0, 1, 2, 3, 4], "r2SCAN_relaxations_in_the_small_cell": 205, "r2SCAN_relaxations_in_the_main_cell": 10, "HSE06_relaxations": 4}, "host_crystal": {"lattice": "relaxed in r²SCAN", "primitive_cell_Å": ["2.9536 -2.9536 0.0000", "-2.9536 0.0000 -2.9536", "2.9536 2.9536 0.0000"], "atoms_Å": ["In 0.0000 0.0000 0.0000", "P 1.4768 -1.4768 -1.4768"], "static_permittivity_in_r2SCAN_xx_yy_zz": [12.7, 12.7, 12.7], "supercells": {"small": {"atoms": 64, "nearest_image_Å": 11.8}, "main": {"atoms": 216, "nearest_image_Å": 17.7, "matrix": [[-3, -6, -3], [-3, 0, 3], [-3, 0, -3]], "k_point": [0.23, -0.23, -0.25]}, "large": {"atoms": 512, "nearest_image_Å": 23.6}}}, "run_times": ["search of many r²SCAN relaxations, four at a time, in the small cell, 7 runs (64 atoms): 804 to 1,654 s each on 16 vCPUs (AMD EPYC).", "r²SCAN relaxation, in the main cell, 12 runs: 4 to 16 s each on one H100.", "HSE06 band edges, in the primitive cell (2 atoms): 10 s on 32 vCPUs (AMD EPYC).", "r²SCAN band edges, in the primitive cell, 2 runs (2 atoms): 5 to 24 s each on 32 vCPUs (AMD EPYC).", "HSE06 relaxation, in the main cell, 5 runs: 12 to 47 s each on one H100.", "r²SCAN single point, in the main cell on 2×2×2 k-points, 8 runs: 8 to 9 s each on one H100.", "r²SCAN single point, in the main cell, 3 runs: 4 to 5 s each on one H100.", "r²SCAN relaxation, in the large cell, 2 runs: 12 to 20 s each on one H100."]}